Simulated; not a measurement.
{"formula": "Ca3NiSi3", "space_group": "C2/m", "property": "orbital make-up of the electronic states", "method": {"name": "r²SCAN, with Löwdin's projections of the states", "program": "our DFT code", "known_error": "In our tests on 61 crystals, our DFT code and VASP agreed within 0.05 eV on a centre and 1 point on a share nine times in ten, but another choice of orbitals often changes a share by 10 to 60% of itself, and typically moves a centre by 0.1 eV, or by 0.3 for an early metal's d and 0.7 for a metal's p."}, "notes": ["Our DFT code projects the states on free atoms' orbitals, made orthogonal by Löwdin's method, and our own script averages over energy, so counts and shares are approximate.", "A shell's centre is the mean energy of the middle 80% of its filled states, over all its element's atoms, and its marks are the means around their 10% and 90% points. Its count includes its share of the bonds, so a formally empty shell has one too.", "Energies are from the Fermi level, and states are counted down to −12 eV, or −17 for Si 3p. A shell may have gaps between its marks, so its centre is a mean and needn't be a level. Weight in a distant band can pull a mark far out, and the centre too.", "Densities of states are of both spins, and are converged to about 5%, except beside narrow peaks and in dips. Those at the Fermi level are averaged over about 0.1 eV, so beside a steep edge they take in its tail.", "The rest of the states lies in shells that aren't named, such as most elements' outer s, or in no orbital, as between the atoms. Most metals' empty p shells aren't projected on, so their neighbours' counts and shares take in part of that weight.", "The empty d shell of Ca is projected on for the shares, and not for the counts.", "The d shell of Ca is wide enough to take in part of the neighbours' states, so its weight at the Fermi level can be too high."], "structure": {"cell": {"a": 10.676, "b": 4.275, "c": 13.763, "beta": 110.9}, "sites": [["Ca", "4i", 0.0251, 0, 0.384], ["Ca", "4i", 0.1031, 0, 0.9204], ["Ca", "4i", 0.2466, 0, 0.2314], ["Ni", "4i", 0.258, 0, 0.5992], ["Si", "4i", 0.3389, 0, 0.4588], ["Si", "4i", 0.3991, 0, 0.9223], ["Si", "4i", 0.449, 0, 0.7618]], "relaxed_in": "r²SCAN", "starting_structure": "a calculated one from the Alexandria database"}, "values": {"filled_shells": {"Ni 3d": {"electrons_per_atom": 8.9, "centre_eV": -2.0, "lower_mark_eV": -3.1, "upper_mark_eV": -0.9}, "Si 3p": {"electrons_per_atom": 3.6, "centre_eV": -2.43, "lower_mark_eV": -5.2, "upper_mark_eV": -0.6}}, "states_at_the_fermi_level_per_eV_per_atom": 0.4, "mean_states_per_eV_per_atom_in_ranges_from_the_fermi_level": {"−1.5 to 0 eV": 0.59, "−0.3 to 0 eV": 0.41, "0 to 0.3 eV": 0.37, "0 to 1.5 eV": 0.42}, "shares_at_the_fermi_level_percent": {"Si 3p": 38, "Ca 3d": 29, "Ni 3d": 22, "the rest": 10}, "states_at_the_fermi_level_per_eV_per_atom_of_its_element": {"Ca 3d": 0.28, "Ni 3d": 0.62, "Si 3p": 0.36}}, "ground_state": {"method": "r²SCAN", "program": "our DFT code", "energy_above_hull_meV_per_atom": 47, "magnetic_order": "none"}, "notes_on_the_results": {"notes": ["Within 1.5 eV of the Fermi level the density of states, per eV and atom and averaged over about 0.1 eV, is highest (0.87) at the lower end of that range. Within 1.5 eV of the Fermi level it is lowest (0.30) at +0.45 eV."]}, "run_times": {"this_property": ["Our DFT code, r²SCAN single point with density of states, 2 runs (14 atoms, 9×9×9 k-mesh, 17×17×17 k-mesh for the density of states): 3.1 min each on 16 vCPUs (AMD EPYC).", "Of these, the runs added for the analysis of the shells (methods run: r²SCAN) used 50 vCPU-minutes.", "Of these, the runs added for the analysis of the Fermi level (methods run: r²SCAN) used 49 vCPU-minutes.", "A calculation may also rest on runs that weren't added for it."]}}